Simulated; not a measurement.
{"formula": "Mg2Ir", "space_group": "I4/mmm", "property": "optical response and colour of a metal", "method": {"name": "r²SCAN", "program": "dft", "known_error": "In our tests on 21 metals, its reflectance near 633 nm missed the measured one by 4 percentage points in the median, but by 19 to 28 in copper, TiN and AuAl₂, and in an earlier test by 38 in VN."}, "notes": ["The spectrum is that of independent particles, without local fields or spin–orbit coupling. The free electrons' damping isn't calculated, but taken as 0.1 eV. The transitions between bands are smeared by 0.1 eV, and their lifetimes, which would smooth peaks and dips, are left out.", "A reflectance is a flat surface's at normal incidence, and the colour is that of its mirror reflection in daylight. They and ε are means over polarisations. The film is free-standing and has that mean ε, and the sunlight is AM1.5G. The sphere is far smaller than the wavelength, and a value for a range is a mean over photon energy. The dip is the lowest clear local minimum from 390 to 750 nm, and its place is only rough.", "The lowest plasmon is taken as the first energy at which ε₁ rises through zero with an ε₂ under 2, or under 5 if that zero is sharp. The strongest peak of energy loss can lie far higher. Over 8 eV ε₁ often grazes zero, so the plasmon can be many eV wide, and another zero could have counted. Its energy hasn't been tested against measurement."], "values": {"unscreened_plasma_energy_of_free_electrons_eV": 5.22, "least_unscreened_plasma_energy_over_polarisations_eV": 4.74, "polarisation_of_plasmon_and_onset": "along c", "lowest_plasmon_eV": 12.6, "interband_onset_eV": null, "reflectance_percent": {"450 nm": 44, "550 nm": 48, "633 nm": 58, "650 nm": 61}, "permittivity_at_633_nm": {"ε1": -6.7, "ε2": 15}, "dip_in_reflectance": {"wavelength_nm": 410, "reflectance_percent": 39}, "interband_ε2": {"0.5 eV": 3.8, "0.75 eV": 5.5, "1 eV": 13, "1.25 eV": 21, "1.5 eV": 26, "2 eV": 14, "3 eV": 9.2, "5 eV": 6.7}, "plasmonic_quality_−ε1/ε2_at_633_nm": 0.44, "colour_CIELAB": {"L*": 76, "a*": 1, "b*": 6, "C*": 6}, "sunlight_absorbed_by_an_opaque_piece_percent": 44, "daylight_through_a_10_nm_film_percent": 32, "width_of_hyperbolic_range_eV": 0.0, "absorption_of_a_small_sphere_in_water_um2_per_um3": {"400 to 700 nm": 21, "700 to 1350 nm": 5.5}, "mean_interband_ε2_from_800_to_2500_nm": 14}, "structure": {"cell": {"a": 3.216, "c": 9.579}, "sites": [["Mg", "4e", 0, 0, 0.3529], ["Ir", "2a", 0, 0, 0]], "relaxed_in": "r²SCAN", "starting_structure": "a calculated one, made by putting other elements into a structure from the Materials Project or the Crystallography Open Database and relaxing it with the learned potential PET-OMat"}, "ground_state": {"method": "r²SCAN", "program": "dft", "energy_above_hull_meV_per_atom": 16, "magnetic_order": "none"}, "notes_on_the_results": {"notes": ["The free electrons' plasma energy is 5.22 eV (4.7 across c and 6.1 along c). The plasmon is given for light polarised along c, where the crystal conducts best. That polarisation's ε₁ first rises through zero at 2.12 eV, but with an ε₂ of 8.9 that is too damped to count as a plasmon. The lowest zero that is sharp, or has little loss, is the plasmon at 12.60 eV.", "Up to 8 eV, the mean ε₂ of the transitions between bands has local peaks of 27 at 1.6 eV and 13 at 4.3 eV. For light polarised along c, the ε₂ of the transitions between bands is already over 1 at 0.3 eV, the lowest energy that is looked at, so no onset is given. A clear window, in which it stays under 1 just above the plasmon, is looked for only where the plasmon lies under 5 eV.", "At 633 nm, by axis, ε is −8.6 + 18i across c and −3.0 + 9.9i along c. Depending on the polarisation, it reflects 63% across c and 50% along c, a contrast of 13 points.", "The absorption of a small sphere of it in water has no strong, clear peak between 0.5 and 5 eV, but rises to 81 μm² per μm³ by 5 eV. The sphere's plasmon needs ε₁ near −3.5 and a small ε₂.", "From 2.13 eV to 2.95 eV, ε₁ is negative for one polarisation and positive for another, and that is the widest of several such stretches. But to count as hyperbolic it has to be larger in size than ε₂ in both, and no such range is 0.05 eV wide. Within that stretch it comes nearest at 2.72 eV, where ε is −2.9 + 8.6i across c and 3.4 + 10i along c."]}, "run_times": {"this_property": ["r²SCAN single point with independent-particle optics (3 atoms, 1,200 k-points, 21 empty bands, k·p interpolation between the k-points): 4.0 min on 4 vCPUs (AMD EPYC)."]}}